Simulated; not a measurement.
{"formula": "Mn(SO4)F", "space_group": "P-1", "property": "effective masses", "method": {"name": "r²SCAN+U without spin–orbit coupling or phonons, as the bare bands' conductivity masses, averaged over each edge's carriers at 300 K", "program": "The DFT code and BoltzTraP2 26.3.1"}, "notes": ["A carrier's mass is the harmonic mean over directions.", "The distance to the next band is the least at one k-point, among the states within 0.1 eV of the edge.", "A density-of-states mass is that of one band with both spins which would hold as many carriers.", "The moments are held in their order, which a real crystal may have lost at 300 K. Another order, even of nearly the same energy, can halve or double a heavy mass.", "Values are capped at 50 mₑ. A heavier mass is only rough, and the interpolation's noise can make it far too light.", "These masses can depend strongly on the U, and with the same U two codes differed by a quarter in one of our tests. Real carriers in such a crystal may hop as small polarons, which are left out.", "Coordinates of k are in the reciprocal axes of the conventional cell.", "The remaining notes are on the crystal's structure and ground state.", "In our tests on oxides, the gap in r²SCAN with a U missed measured ones by 0.5 eV on average, and was about as often too wide as too narrow.", "r²SCAN+U can choose the wrong magnetic order, or give one to a crystal that really has none."], "caution": "Some of these results are doubtful; see the notes after them.", "structure": {"cell": {"a": 5.035, "b": 5.305, "c": 7.36, "alpha": 110.17, "beta": 109.55, "gamma": 92.02}, "sites": [["Mn", "1a", 0, 0, 0], ["Mn", "1h", 0.5, 0.5, 0.5], ["S", "2i", 0.1357, 0.4305, 0.7559], ["O", "2i", 0.1595, 0.2888, 0.8954], ["O", "2i", 0.1511, 0.6536, 0.4141], ["O", "2i", 0.2023, 0.73, 0.8685], ["O", "2i", 0.354, 0.3525, 0.6594], ["F", "2i", 0.3161, 0.1382, 0.2426]], "relaxed_in": "r²SCAN+U (U = 1.7 eV on Mn)", "starting_structure": "a guess, made by putting other elements into another crystal's structure, and relaxing or resizing it with learned potentials"}, "values": {"electron_mass_mₑ": 5.1, "electron_masses_by_direction_mₑ": {"at 7° from a": 2.1, "at 9° from [1−11]": 9.7, "at 26° from [111]": "over 50"}, "electron_density_of_states_mass_mₑ": 6.5, "effective_density_of_conduction_states_at_300_K_per_cm3": 4.1e+20, "conduction_bottom_at": "near k = (−0.54, 0.31, 0.23)", "distance_to_the_next_conduction_band_of_its_spin_eV": 0.47, "distance_to_the_conduction_bottom_of_the_other_spin_eV": 2.32, "hole_mass_mₑ": 5.2, "hole_masses_by_direction_mₑ": {"at 28° from [111]": 3.1, "at 9° from c": 5.3, "at 14° from [1−10]": 14}, "hole_density_of_states_mass_mₑ": 6.4, "effective_density_of_valence_states_at_300_K_per_cm3": 4.1e+20, "valence_top_at": "near k = (0.1, −0.02, 0.24)", "distance_to_the_next_valence_band_of_its_spin_eV": 0.06, "distance_to_the_valence_top_of_the_other_spin_eV": 0.67}, "ground_state": {"method": "r²SCAN+U", "program": "dft", "energy_above_hull_meV_per_atom": 0, "magnetic_order": "ferromagnetic"}, "notes_on_the_results": {"notes": ["Electrons, whose edge lies at a point near k = (−0.54, 0.31, 0.23): 2.10 mₑ at 7° from a, 9.74 at 9° from [1−11] and 100 at 26° from [111], with a harmonic mean of 5.09. Their density-of-states mass, that of one band with both spins which would hold as many carriers as all their valleys do, is 6.47 mₑ. At the edge's own wavevector, the next band of its spin lies 0.80 eV higher. Among the states within 0.1 eV of the edge, that vertical distance falls to about 0.47 eV. The other spin's edge lies about 2.32 eV higher.", "HSE06 puts the conduction bottom near k = (−0.53, 0.37, 0.24), so the electrons' masses may differ from these.", "HSE06 puts the valence top at Γ, so the holes' masses may differ from these.", "The gap of these bands, 1.37 eV, is well under HSE06's, 2.92, but HSE06 can overstate the gaps of such compounds, so either may be the nearer.", "The remaining notes are on the crystal's structure and ground state.", "The crystal's relaxation moved far from the starting structure."], "on_the_method": {"known_error": "We have no test on magnets or on bands as narrow as its electrons' and holes', whose masses depend strongly on the functional and the U, and whose real carriers often hop as small polarons."}}, "run_times": {"this_property": ["r²SCAN+U single point with band energies, 6 runs (14 atoms, 384 k-points, spin-polarised): from 23 s (bands at 2 k-points) to 46 s (bands at 320 k-points) on 16 vCPUs (AMD EPYC), summing to 3.7 min.", "BoltzTraP2, band interpolation and Boltzmann transport (14 atoms, 3 bands, 625 irreducible k-points): 13 s on 4 vCPUs (AMD EPYC).", "Together these used 60 vCPU-minutes."]}}